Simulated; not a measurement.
{"subject": "Diffusion of one Y adatom on monolayer WS₂", "series": ["Adatoms on monolayer WS₂, in which the adatom changes", "Y adatoms on free-standing monolayers, in which the monolayer changes"], "substrate": "The cell has W₁₆S₃₂ and one adatom, in 12.68 × 12.68 Å at 60°, and is 18.6 Å high. The sheet is free-standing, with no atom held, and its unstrained r²SCAN+rVV10 lattice constant is 3.170 Å. The clean slab was relaxed in each semilocal method, also from one random shake, which found nothing lower by over 0.02 eV.", "method": {"r²SCAN+rVV10": "Plane-wave PAW in the DFT code, with a cutoff of 450 eV (the middle of a smooth one), 2 × 2 k-points centred on Γ, Gaussian smearing of 0.01 eV extrapolated to zero, and a dipole correction. Spin is collinear, with a free moment. Each site and saddle is converged to 0.03 eV/Å on DFT's own forces, and each saddle's DFT curvature along its path is negative or nearly zero, unless a doubt says otherwise. Forces had an SCF tolerance of 1e-6 eV an atom, which is looser than the default. Each energy had the default, and the program's search for lower electronic states.", "rev-vdW-DF2": "Converged in the same way at its own lattice constant (+0.1%), with a cutoff of 420 eV. r²SCAN+rVV10's points didn't give its barriers, so it had a search of its own, from those paths.", "PBEsol": "Converged in the same way at its own lattice constant (-0.8%), with a cutoff of 420 eV. r²SCAN+rVV10's points didn't give its barriers, so it had a search of its own, from those paths.", "HSE06+D3(BJ)": "Single points on r²SCAN+rVV10's structures, at 420 eV, with the search for lower electronic states. D3 has its published weights, under which its coefficients can jump along a path, so the barriers are HSE06's without it. Only each route's highest saddle was repeated.", "search": "The learned potential PET-MAD-S v1.6.0, corrected to this case's 38 r²SCAN+rVV10 points, proposed the structures. From 6 unlike places it found 2 sites and traced 2 paths between sites. Exchange with the surface's atoms isn't covered. Every energy here is DFT's, but which sites a saddle joins, and the stability of each point in other directions, rest on that corrected potential.", "left_out": "The energies have no zero-point or thermal part, and no spin–orbit coupling. The cell is neutral, and the surface has no defects but those named."}, "known_errors": ["Against 87 measured barriers on flat faces, mostly of metals, r²SCAN+rVV10's median error is 26% (0.08 eV), more often too high than too low, which misses our mark of 20%. Between cases that share an adatom or a substrate and differ by over 0.1 eV, it has the right order in 169 of 186 pairs, with a mean error of 47% of the mean difference. The measurements have errors too, and those of different laboratories sometimes differ severalfold. Only 9 of them aren't on metals (Ge(001), Si(001), TiO2(110), graphene), and there the median error is 31% (0.09 eV), or 26% in PBEsol.", "Against 26 measured adsorption energies of metal atoms, nearly all on metals, r²SCAN+rVV10's median error is 26% (0.53 eV; always guessing the measured median gives 15%), and it binds too strongly in 21. That misses our mark of 10%.", "A harder search from other starts, begun on another potential, was made for 10 random cases of this sort. It changed 1 of 8 barriers by over 0.03 eV (+0.03 eV), and 1 more had a value in only one of the searches. Rearranged structures are only met by chance, and it met one over 0.1 eV below the usual search's lowest in none of those cases. In one its lowest site was 0.4 eV (15%) higher.", "In 5 random cases on sheets, a wider cell changed barriers by a mean of 0.01 eV (2% of their mean size) and at most 0.02 eV, and adsorption energies by a mean of 0.03 eV (1% of their mean size) and at most 0.08 eV. In 1 case the larger cell gave no barrier."], "meanings": "An adsorption energy is from the clean slab and the free atom, and is negative where the atom binds. A barrier for hopping is the highest saddle on the lowest route that was found from the adatom's lowest site to a copy of it, less that site's energy. A structure counts as rearranged, and not as a site, if an atom of the slab has left its place, or if the adatom lies over 2 Å below where it would touch the slab from above (by covalent radii).", "doubts": ["Some of these results are doubtful; see the notes after them."], "energies_eV": {"barrier for hopping, in the easiest direction": {"r²SCAN+rVV10": 0.518, "rev-vdW-DF2": 0.497, "PBEsol": 0.558, "HSE06": 0.549}, "adsorption energy": {"r²SCAN+rVV10": -1.966, "rev-vdW-DF2": -1.924, "PBEsol": -2.154, "HSE06+D3(BJ)": -1.954}}, "agreement_between_methods": ["The barrier for hopping spans 0.061 eV among these 4 methods, or 11% of their mean size.", "The adsorption energy spans 0.230 eV among these 4 methods, or 12% of their mean size.", "They agree on the sign of each energy that more than one of them gives."], "rates_per_second": {"about": "At 25, 100, 250 and 400 °C, for crossing one copy of that saddle from the site that its barrier counts from, by transition-state theory with no tunnelling or recrossing. The prefactors haven't been checked against measurements, and an error of 0.1 eV in a barrier changes a rate 49-fold at 25 °C and 5.6-fold at 400 °C.", "hopping, in the easiest direction": {"prefactor": "6.2e12, 7.8e12, 1.1e13, 1.4e13 (assumed to be kT/h, so these rates may be tenfold off or more)", "r²SCAN+rVV10": "1.1e4, 7.8e5, 1.1e8, 1.9e9", "rev-vdW-DF2": "2.5e4, 1.5e6, 1.8e8, 2.7e9", "PBEsol": "2.3e3, 2.3e5, 4.6e7, 9.3e8", "HSE06": "3.3e3, 3.0e5, 5.6e7, 1.1e9", "fastest_over_slowest": "11, 6.7, 3.9, 2.9"}}, "routes_in_r²SCAN+rVV10": {"barrier for hopping, in the easiest direction": "Routes of this height span the whole plane. On the corrected potential one of them has 1 move, of 3.2 Å, and advances by (3.2, 0.0) Å. At its highest saddle it is mostly the surface's atoms that move."}, "sites_and_saddles_in_r²SCAN+rVV10": {"lowest site": {"place": "the site above W", "nearest_neighbours_A": "3 S at 2.66, 1 W at 3.49", "height_over_the_clean_slab's_outermost_atom_A": 1.94, "most_displaced_atom_of_the_slab": "S, by 0.04 Å", "adatom's_Bader_charge_e": 1.09, "adatom's_Hirshfeld_moment_muB": 1.46, "cell's_moment_muB": 3.0, "highest_filled_and_lowest_empty_level_at_the_sampled_k_points_from_the_vacuum_eV": {"r²SCAN+rVV10": [-3.61, -3.18], "HSE06+D3(BJ)": [-3.65, -2.95]}, "atoms_around_the_adatom_A": "Y 0.00 0.00 0.00; S -1.60 0.93 -1.91; S 0.00 -1.85 -1.91; S 1.60 0.93 -1.91; W 0.00 0.00 -3.49; S -3.17 -1.83 -1.93; S 0.00 3.66 -1.93; S 3.17 -1.83 -1.93"}, "saddle of the hop": {"energy_over_the_lowest_site_eV": 0.518, "place": "0.2 Å from a hexagon's centre", "nearest_neighbours_A": "1 S at 2.51, 1 S at 2.57, 1 S at 2.70", "height_over_the_clean_slab's_outermost_atom_A": 1.79, "most_displaced_atom_of_the_slab": "S, by 0.16 Å", "adatom's_Bader_charge_e": 1.24, "adatom's_Hirshfeld_moment_muB": 1.22, "cell's_moment_muB": 3.0, "highest_filled_and_lowest_empty_level_at_the_sampled_k_points_from_the_vacuum_eV": {"r²SCAN+rVV10": [-3.65, -3.46], "HSE06+D3(BJ)": [-3.75, -3.25]}, "adatom's_rough_share_of_the_motion_along_the_path": 0.18, "atoms_around_the_adatom_A": "Y 0.00 0.00 0.00; S 0.24 1.82 -1.72; S -1.50 -1.17 -1.73; S 1.80 -1.04 -1.73; W -1.37 0.75 -3.30; S -2.99 1.69 -1.77; W 0.15 -1.98 -3.32; W 1.79 0.82 -3.34; S 3.38 1.70 -1.77"}, "other site 1": {"energy_over_the_lowest_site_eV": 0.336, "place": "a hexagon's centre", "nearest_neighbours_A": "1 S at 2.43, 1 S at 2.44, 1 S at 2.45, 1 W at 3.46, 1 W at 3.47", "height_over_the_clean_slab's_outermost_atom_A": 1.49, "most_displaced_atom_of_the_slab": "S, by 0.27 Å", "adatom's_Bader_charge_e": 1.61, "adatom's_Hirshfeld_moment_muB": 0.27, "cell's_moment_muB": 1.0, "highest_filled_and_lowest_empty_level_at_the_sampled_k_points_from_the_vacuum_eV": {"r²SCAN+rVV10": [-3.29, -3.02]}, "atoms_around_the_adatom_A": "Y 0.00 0.00 0.00; S -1.74 -1.02 -1.35; S 0.08 2.05 -1.33; S 1.81 -0.97 -1.33; W -1.49 0.85 -3.00; W 0.00 -1.74 -3.00; W 1.61 0.93 -2.98; S -3.12 1.83 -1.50; S 0.04 -3.64 -1.49; S 3.25 1.86 -1.48"}}, "in_the_other_searches": {"rev-vdW-DF2": {"lowest site": {"place": "the site above W", "nearest_neighbours_A": "1 S at 2.64, 2 S at 2.65, 1 W at 3.47", "size_of_the_adatom's_moment_muB": 1.34}, "saddle of the easiest hop": {"place": "0.9 Å from a hexagon's centre", "nearest_neighbours_A": "2 S at 2.47, 1 S at 3.12, 1 S at 3.21, 1 W at 3.39", "size_of_the_adatom's_moment_muB": 0.67}}, "PBEsol": {"lowest site": {"place": "the site above W", "nearest_neighbours_A": "3 S at 2.61, 1 W at 3.41", "size_of_the_adatom's_moment_muB": 1.31}, "saddle of the easiest hop": {"place": "0.8 Å from a hexagon's centre", "nearest_neighbours_A": "2 S at 2.44, 1 S at 3.06, 1 S at 3.18, 1 W at 3.33", "size_of_the_adatom's_moment_muB": 0.64}}}, "clean_surface": {"band_edges_on_a_Γ_centred_3x3_mesh_from_the_vacuum_eV": {"r²SCAN+rVV10": [-5.95, -3.98], "HSE06+D3(BJ)": [-6.12, -3.79]}, "the_same_at_the_k_points_of_the_adatom's_runs,_which_can_miss_the_edges": {"r²SCAN+rVV10": [-5.98, -3.7], "HSE06+D3(BJ)": [-6.19, -3.47]}}, "free_atom": {"moment_muB": {"r²SCAN+rVV10": 1.0, "rev-vdW-DF2": 1.0, "PBEsol": 1.0, "HSE06+D3(BJ)": 1.0}}, "notes_on_the_results": {"doubts": ["In rev-vdW-DF2 and PBEsol the spin differs between a site and its saddle. The barrier assumes that it changes freely, and a crossing of the two states elsewhere on the path could lie higher."]}, "run_times": ["r²SCAN+rVV10 scan of a sheet's lattice constant in the DFT code (3 atoms): 13 s on 8 vCPUs (AMD EPYC).", "r²SCAN+rVV10 relaxation of a clean slab (48 atoms): 66 s on 16 vCPUs (AMD EPYC).", "search for sites and paths on the learned potential PET-MAD-S v1.6.0 (49 atoms): 135 s on 8 vCPUs (Intel Xeon).", "r²SCAN+rVV10 single points that steer the search in the DFT code, 4 runs (49 atoms): 10 to 13 s each on one H100.", "search for sites and paths on the learned potential PET-MAD-S v1.6.0, corrected to the DFT points so far, 13 runs (49 atoms): 90 to 433 s each on 8 vCPUs (AMD EPYC, Intel Xeon).", "r²SCAN+rVV10 points that settle a minimum, and its search for lower states, in the DFT code, 2 runs (49 atoms): 35 to 50 s each on one H100.", "r²SCAN+rVV10 points that settle a saddle, and its search for lower states, in the DFT code, 2 runs (49 atoms): 134 to 149 s each on one H100.", "r²SCAN+rVV10 single point of a clean slab, with the search for lower states, in the DFT code (48 atoms): 67 s on 16 vCPUs (AMD EPYC).", "r²SCAN+rVV10 states of a free atom in the DFT code (1 atoms): 132 s on 8 vCPUs (Intel Xeon).", "r²SCAN+rVV10 single point of a clean slab, for its band edges, in the DFT code (48 atoms): 16 s on 32 vCPUs (Intel Xeon).", "rev-vdW-DF2 scan of a sheet's lattice constant in the DFT code (3 atoms): 23 s on 8 vCPUs (AMD EPYC).", "rev-vdW-DF2 relaxation of a clean slab, 2 runs (48 atoms): 11 to 73 s each on 16 vCPUs (AMD EPYC, Intel Xeon 6975P-C).", "rev-vdW-DF2 single point of a clean slab, with the search for lower states, in the DFT code (48 atoms): 62 s on 16 vCPUs (Intel Xeon).", "rev-vdW-DF2 states of a free atom in the DFT code (1 atoms): 65 s on 8 vCPUs (Intel Xeon).", "rev-vdW-DF2 points that settle a minimum, and its search for lower states, in the DFT code, 2 runs (49 atoms): 29 to 51 s each on one H100.", "rev-vdW-DF2 points that settle a saddle, and its search for lower states, in the DFT code, 5 runs (49 atoms): 40 to 158 s each on one H100.", "rev-vdW-DF2 single points that steer the search in the DFT code, 4 runs (49 atoms): 11 to 14 s each on one H100.", "PBEsol scan of a sheet's lattice constant in the DFT code (3 atoms): 12 s on 8 vCPUs (AMD EPYC).", "PBEsol relaxation of a clean slab, 2 runs (48 atoms): 9 to 92 s each on 16 vCPUs (AMD EPYC, Intel Xeon).", "PBEsol single point of a clean slab, with the search for lower states, in the DFT code (48 atoms): 34 s on 16 vCPUs (AMD EPYC).", "PBEsol states of a free atom in the DFT code (1 atoms): 35 s on 8 vCPUs (Intel Xeon).", "PBEsol points that settle a minimum, and its search for lower states, in the DFT code, 2 runs (49 atoms): 23 to 81 s each on one H100.", "PBEsol points that settle a saddle, and its search for lower states, in the DFT code, 3 runs (49 atoms): 42 to 67 s each on one H100.", "PBEsol single points that steer the search in the DFT code, 3 runs (49 atoms): 11 to 24 s each on one H100.", "HSE06+D3(BJ) single point of a clean slab, with the search for lower states, in the DFT code (48 atoms): 701 s on 32 vCPUs (AMD EPYC 9755).", "HSE06+D3(BJ) states of a free atom in the DFT code (1 atoms): 163 s on 8 vCPUs (Intel Xeon).", "HSE06+D3(BJ) single point of a clean slab, for its band edges, in the DFT code (48 atoms): 32 s on 32 vCPUs (Intel Xeon).", "HSE06+D3(BJ) single points, with the search for lower states, in the DFT code (49 atoms): 62 s on one H100."]}